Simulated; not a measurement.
{"formula": "Rb3NbS4", "space_group": "Pnma", "property": "dielectric response", "method": {"name": "r²SCAN perturbation theory for the field, and r²SCAN+rVV10 finite displacements for the vibrations, at 0 K", "program": "dft", "known_error": "In our tests against measurements, in r²SCAN, electronic permittivities under 5, in transition metals' compounds, were typically 10% off (4 crystals), and static ones under 20 were 4% off (85, mostly measured at room temperature)."}, "notes": ["The indices and the reflectance, at normal incidence, hold well below the gap and above the vibrations, and the polarisability is by Clausius and Mossotti's relation. A single permittivity is a mean over directions, and the single index and the reflectance follow from the mean electronic permittivity. The principal indices are listed lowest first, and the birefringence is their spread.", "Tensors have x along a and y in the plane of a and b, and a Born tensor is that of the atom at its site's listed position, with a row for each direction of the field. An element's sites are numbered in the structure's order.", "The listed frequencies are harmonic, at Γ and transverse, with each degenerate set given once. Stability away from Γ wasn't calculated.", "The remaining notes are on the crystal's structure and ground state.", "The gap in r²SCAN+rVV10 is typically 20 to 30% too narrow, by our tests."], "values": {"static_permittivity": 7.29, "electronic_permittivity": 3.57, "ionic_permittivity": 3.72, "refractive_index": 1.89, "principal_refractive_indices": [1.876, 1.885, 1.907], "birefringence": 0.031, "reflectance_below_the_gap": 0.095, "electronic_polarisability_Å3_per_formula_unit": 27.7, "static_permittivity_tensor": [[6.18, 0, 0], [0, 9.3, 0], [0, 0, 6.4]], "electronic_permittivity_tensor": [[3.55, 0, 0], [0, 3.64, 0], [0, 0, 3.52]], "born_charges_e": [{"site": "Rb1", "mean": 1.37, "tensor": [[1.48, 0, 0], [0, 1.15, 0], [-0.09, 0, 1.5]]}, {"site": "Rb2", "mean": 1.15, "tensor": [[1.12, -0.21, -0.04], [-0.04, 1.25, -0.07], [-0.13, -0.09, 1.08]]}, {"site": "Nb", "mean": 2.53, "tensor": [[2.4, 0, 0.05], [0, 2.71, 0], [-0.11, 0, 2.47]]}, {"site": "S1", "mean": -1.53, "tensor": [[-2.53, 0, -0.71], [0, -0.86, 0], [-0.55, 0, -1.19]]}, {"site": "S2", "mean": -1.55, "tensor": [[-0.89, 0, 0.11], [0, -0.85, 0], [0.15, 0, -2.9]]}, {"site": "S3", "mean": -1.56, "tensor": [[-1.35, -0.7, -0.28], [-0.94, -2.32, -0.53], [-0.29, -0.62, -1.01]]}], "infrared_active_frequencies_cm-1": [40, 41, 56, 57, 60, 65, 67, 68, 77, 81, 88, 91, 95, 97, 102, 103, 107, 116, 118, 120, 161, 168, 170, 177, 182, 183, 188, 190, 428, 428, 437, 438, 439, 446, 452], "permittivity_that_each_adds": [1.18, 0.04, 0.01, 0.0, 0.0, 0.02, 0.09, 0.06, 0.02, 0.2, 0.04, 0.06, 0.58, 0.01, 0.39, 0.09, 0.0, 0.14, 0.25, 0.03, 0.0, 0.0, 0.0, 0.0, 0.01, 0.04, 0.0, 0.02, 0.02, 0.02, 0.08, 0.08, 0.16, 0.04, 0.03], "other_optical_frequencies_cm-1": [26, 30, 38, 47, 47, 50, 54, 54, 54, 58, 58, 60, 65, 66, 70, 70, 71, 73, 75, 76, 78, 78, 82, 85, 91, 97, 99, 100, 101, 105, 105, 106, 106, 115, 116, 116, 128, 162, 164, 169, 175, 179, 179, 182, 183, 183, 188, 188, 190, 428, 428, 439, 440, 441, 443, 453, 457, 460], "highest_polar_longitudinal_frequency_cm-1": 467}, "structure": {"cell": {"a": 9.56, "b": 10.964, "c": 9.611}, "sites": [["Rb", "4c", 0.1419, 0.25, 0.0853], ["Rb", "8d", 0.0509, 0.5419, 0.2904], ["Nb", "4c", 0.2181, 0.25, 0.5161], ["S", "4c", -0.0019, 0.25, 0.4225], ["S", "4c", 0.1997, 0.25, 0.752], ["S", "8d", 0.1669, 0.5779, 0.9499]], "relaxed_in": "r²SCAN+rVV10", "starting_structure": "a measured one from the Crystallography Open Database"}, "ground_state": {"method": "r²SCAN+rVV10", "program": "dft", "energy_above_hull_meV_per_atom": 0, "magnetic_order": "none"}, "notes_on_the_results": {"notes": ["Of the 3.72 that the ions add to the mean permittivity, 1.18 comes from the vibration at 40 cm⁻¹ (kinetic energy 75% Rb and 18% S), 0.58 from that at 95 cm⁻¹ (45% Rb, 34% S and 21% Nb) and 0.39 from that at 102 cm⁻¹ (41% Rb, 40% S and 19% Nb). The polar vibrations' mean frequency, weighted by what each adds and taken over inverse squares, is 62 cm⁻¹.", "The lowest optical vibration's kinetic energy is 79% Rb and 14% S, and the highest one's 66% S and 34% Nb.", "The structure's symmetry forbids piezoelectricity."]}, "run_times": {"this_property": ["r²SCAN+rVV10 finite-difference Γ-point phonons with their ground state (32 atoms, 3×3×3 k-mesh): 9.3 min on 16 vCPUs (Intel Xeon).", "r²SCAN DFPT permittivity and Born charges with their ground state (32 atoms, 3×3×3 k-mesh, further k-points of its own for the field's response): 78 s on 16 vCPUs (Intel Xeon).", "Together these used 2.8 vCPU-hours."]}}